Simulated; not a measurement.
{"formula": "CdAlIO6", "space_group": "P-31c", "property": "relaxed structure and formation energy", "method": {"name": "r²SCAN", "program": "our DFT code", "known_error": "On oxides and halides in our tests, it missed measured formation enthalpies by 0.07 eV per atom and volumes by 1% on average. Its competing phases and elements may have used any of our builds. Put on one zero, their energies agreed within 0.13 meV per atom in nine of ten, but about one magnetic run in fifty ended in another state."}, "notes": ["A learned potential took the relaxation's first steps, and DFT finished it. No distortion of lower symmetry was looked for, except any that an order of spins or orbitals brings, so the crystal may be unstable against one.", "The values with spin–orbit coupling rest on a further run, with no atom moved. All the others leave it out. In our tests on six compounds, our DFT code and VASP differed by 0.01 eV per atom on average in the coupling's effect on the formation energy.", "The hull is built from a list of measured and predicted phases of these elements, in the same method. Most of those were relaxed by a learned potential and then loosely by DFT, which in a few left the potential's cell as it was.", "The formation energy is relative to hcp Cd, fcc Al, solid I₂ and O₂ molecules.", "Our list of phases has no other structure of this formula, so none was compared.", "The gap in r²SCAN is typically 20 to 30% too narrow, by our tests."], "structure": {"cell": {"a": 5.004, "c": 9.73}, "sites": [["Cd", "2b", 0, 0, 0], ["Al", "2c", "1/3", "2/3", 0.25], ["I", "2d", "2/3", "1/3", 0.25], ["O", "12i", 0.0034, 0.3732, 0.643]], "relaxed_in": "r²SCAN", "before_relaxation": {"source": "a calculated one from the Alexandria database", "space_group": "P-31c", "cell": {"a": 5.065, "c": 9.895}, "sites": [["Cd", "2b", 0, 0, 0], ["Al", "2c", "1/3", "2/3", 0.25], ["I", "2d", "2/3", "1/3", 0.25], ["O", "12i", 0.0023, 0.3737, 0.6433]]}}, "values": {"formation_energy_eV_per_atom": -1.429, "energy_above_hull_meV_per_atom": 0, "cohesive_energy_eV_per_atom": 3.98, "band_gap_eV": 2.77, "gap_is_direct": false, "least_direct_gap_eV": 2.91, "density_g_per_cm3": 5.7, "volume_Å3_per_atom": 11.72, "magnetic_order": "none", "formation_energy_with_spin_orbit_eV_per_atom": -1.418, "band_gap_with_spin_orbit_eV": 2.78, "least_direct_gap_with_spin_orbit_eV": 2.91, "dimensions_of_bonding": 3, "is_polar": false, "nearest_neighbours_Å": {"I–O": 1.88, "Al–O": 1.9, "Cd–O": 2.32}, "neighbours": {"Cd": "6 O at 2.32 Å [CdO₆ octahedron]", "Al": "6 O at 1.90 Å [AlO₆ octahedron, angles 80 to 95°]", "I": "6 O at 1.88 Å [IO₆ octahedron, angles 81 to 95°]", "O": "1 I at 1.88 Å, 1 Al at 1.90 Å (I–O–Al 99°) and 1 Cd at 2.32 Å"}, "shortest_distances_of_other_pairs_Å": {"Cd–Al": 3.78}, "lowest_mixture_of_other_formulas": [{"formula": "Cd(IO3)2", "space_group": "P2_12_12_1", "share_of_atoms": 0.375, "formation_energy_eV_per_atom": -0.593, "structure_is_from": "the Materials Project"}, {"formula": "Al2O3", "space_group": "R-3c", "share_of_atoms": 0.278, "formation_energy_eV_per_atom": -3.308, "structure_is_from": "the Materials Project"}, {"formula": "Cd5I2O12", "space_group": "P2_1", "share_of_atoms": 0.264, "formation_energy_eV_per_atom": -0.886, "structure_is_by_analogy": true}, {"formula": "O2", "space_group": "C2/m", "share_of_atoms": 0.083, "formation_energy_eV_per_atom": -0.028, "structure_is_from": "the Materials Project"}], "energy_above_that_mixture_meV_per_atom": -51}, "notes_on_the_results": {"notes": ["Through its 6 O, Cd shares corners with 6 Al and 6 I. Through its 6 O, Al shares edges with 3 I, and corners with 6 Cd. Through its 6 O, I shares edges with 3 Al, and corners with 6 Cd.", "The relaxed crystal is itself among the listed phases, one from Alexandria.", "No moments survive from a start with parallel spins.", "The band gap is indirect, from M to Γ. The least direct gap lies at Γ."]}, "run_times": {"relaxation_and_ground_state": ["The learned potential PET-MAD, first guess at the structure, which DFT may not use (18 atoms): 10 s on 4 vCPUs (Intel Xeon).", "Our DFT code, r²SCAN single point, 3 runs (18 atoms): from 6 s (32 k-points) to 18 s (256 k-points) on 4 vCPUs (Intel Xeon), summing to 38 s.", "Our DFT code, r²SCAN relaxation (18 atoms, 48 k-points, 6 steps): 10 s on 4 vCPUs (Intel Xeon).", "Our DFT code, r²SCAN single point with band energies, 2 runs (18 atoms, 48 k-points): 8 s (bands at 21 k-points) and 19 s (bands at 51 k-points) on 4 vCPUs (Intel Xeon).", "Our DFT code, r²SCAN+SOC single point with band energies (18 atoms, 32 k-points, bands at 10 k-points): 7 s on 16 vCPUs (AMD EPYC).", "Together these used 7.5 vCPU-minutes."]}}